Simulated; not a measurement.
{"formula": "CsMoSbO6", "space_group": "Ima2", "property": "spin–orbit splittings at the band edges", "method": {"name": "r²SCAN with spin–orbit coupling", "program": "dft", "known_error": "In our tests on 11 semiconductors with no atom heavier than tellurium, r²SCAN's split-off energies were typically 5% under the measured ones (in Carrier and Wei, arXiv:cond-mat/0403409), while its gaps are usually too narrow, and its spin splittings have had only one test against measurement (Sakano et al., arXiv:1205.3005)."}, "notes": ["The bands, and so the gap, were made self-consistent with spin–orbit coupling, with no atom moved.", "Coordinates of k are in the reciprocal axes of the conventional cell.", "The remaining notes are on the crystal's structure and ground state.", "The gap in r²SCAN is typically 20 to 30% too narrow, by our tests."], "structure": {"cell": {"a": 7.192, "b": 10.185, "c": 7.553}, "sites": [["Cs", "4b", 0.25, 0.1291, 0], ["Mo", "4b", 0.25, 0.7381, 0.2644], ["Sb", "4a", 0, 0, 0.4785], ["O", "4b", 0.25, 0.0745, 0.4772], ["O", "4b", 0.25, 0.6802, 0.481], ["O", "8c", 0.0651, 0.6279, 0.167], ["O", "8c", 0.0649, 0.6307, 0.7937]], "relaxed_in": "r²SCAN", "starting_structure": "a guess, made by putting other elements into another crystal's structure, and relaxing or resizing it with learned potentials"}, "values": {"r²SCAN_gap_without_the_coupling_eV": 2.87, "r²SCAN_gap_with_the_coupling_eV": 2.86, "valence_top_at": "near k = (0.54, 0, 0)", "conduction_bottom_at": "near k = (0.42, 0.42, 0)", "valence_spin_splitting_meV": 0, "conduction_spin_splitting_meV": 30, "conduction_spin_splitting_coefficient_α_eV_Å": 0.22}, "ground_state": {"method": "r²SCAN", "program": "dft", "energy_above_hull_meV_per_atom": 0, "magnetic_order": "none"}, "notes_on_the_results": {"notes": ["Without the coupling, neither edge is a threefold level that lies clear of the other bands, so no split-off energy is given.", "Spins at the valence edge: the band's two branches lie within 1 meV of each other. The edge is a valley away from the k-points at which time reversal makes them meet, so it has no linear coefficient.", "Spins at the conduction edge: the band's two branches lie 30 meV apart. The edge lies 0.089 Å⁻¹ from the zone-boundary point k = (0.5, 0.5, 0), where time reversal makes them meet, and 10.0 meV lower than the band there. Near that point they part by 2αk, with a linear coefficient α of 0.22 eV Å along [2 3 0], 0.07 along [3 −1 0], and next to nothing at right angles to both. The spins keep mostly to one axis, roughly along [1 1 0]. Their component along it makes up 91% of their squared length, with each direction of k weighted by its splitting squared. The points that are equivalent to it, or nearly, have other axes, and over them all the share is 60%. Rashba's pattern makes up 3% of the spins' squared length, with the same weights."]}, "run_times": {"this_property": ["r²SCAN+SOC single point with band energies (18 atoms, 45 k-points, with a search for the band edges over many further k-points): 66 s on 16 vCPUs (Intel Xeon)."]}}